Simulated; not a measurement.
{"formula": "NiAu2(NH3)2(CN)4", "space_group": "C2/c", "property": "refractive index and optical absorption", "method": {"name": "r²SCAN+rVV10 by independent particles, moved to HSE06's gap, without excitons, local fields, phonons or spin–orbit coupling", "program": "dft", "known_error": "We have no test on magnets, and in our tests on 54 other crystals with direct gaps over 1.2 eV, it missed the refractive index measured below the gap by 3% on average."}, "notes": ["In a magnet one shift for all transitions is crude, and those within an ion's own shell, which colour many such crystals, are missing. If p, d or f levels of Au form a band edge, spin–orbit coupling mixes them, which can shrink the spread between polarisations.", "HSE06 can open a false gap in a magnetic chalcogenide, pnictide or intermetallic compound of V, Cr, Fe, Co or Ni that is really a metal, or make a real gap far too wide: in one of our tests three times the measured one.", "The onsets share the error of HSE06's gap. In our tests on 44 magnetic insulators of 3d metals, HSE06 missed the measured gap, mostly an edge of absorption, by 0.7 eV on average, and was usually too wide.", "Coordinates of k are in the reciprocal axes of the conventional cell.", "The remaining notes are on the crystal's structure and ground state.", "Without a U, the gap in r²SCAN+rVV10 of a compound with moments on an open d shell can be several times too narrow.", "With spin–orbit coupling a gap in r²SCAN+rVV10 is usually too narrow, so it needn't be nearer the real one than the gap without.", "r²SCAN+rVV10 can choose the wrong magnetic order, or give one to a crystal that really has none."], "caution": "Some of these results are doubtful; see the notes after them.", "values": {"refractive_index_at_long_wavelengths": 1.96, "electronic_permittivity": 3.84, "refractive_index_at_589_nm": 2.29, "refractive_index_at_589_nm_by_polarisation": {"along b": 1.89, "nearly perpendicular to the bc plane": 2.07, "at 6° from c": 2.8}, "birefringence_at_long_wavelengths": 0.293, "birefringence_at_589_nm": 0.914, "abbe_number": null, "onset_of_direct_absorption_at_1_per_μm_eV": 2.2, "onset_above_band_gap_eV": 0.0, "onset_of_direct_absorption_at_10_per_μm_eV": 2.28, "direct_absorption_at_589_nm_per_μm": 0, "efficiency_of_an_ideal_solar_cell_0.5_μm_thick_by_direct_absorption_percent": 18.5}, "structure": {"cell": {"a": 17.546, "b": 10.155, "c": 6.017, "beta": 109.64}, "sites": [["Ni", "4c", 0.25, 0.25, 0], ["Au", "4a", 0, 0, 0], ["Au", "4e", 0, 0.289, 0.25], ["C", "8f", 0.0995, 0.2934, 0.5281], ["C", "8f", 0.1085, 0.0756, 0.0521], ["N", "8f", 0.1587, 0.2931, 0.6901], ["N", "8f", 0.1706, 0.1228, 0.0714], ["N", "8f", 0.2081, 0.3931, 0.1793], ["H", "8f", 0.1519, 0.4256, 0.0838], ["H", "8f", 0.2038, 0.353, 0.3294], ["H", "8f", 0.2447, 0.4733, 0.2281]], "relaxed_in": "r²SCAN+rVV10", "starting_structure": "a measured one from the Crystallography Open Database"}, "ground_state": {"method": "r²SCAN+rVV10", "program": "dft", "energy_above_hull_meV_per_atom": 177, "magnetic_order": "antiferromagnetic", "kind_of_order_is_decided_in_this_method": false}, "notes_on_the_results": {"notes": ["Every transition is moved up by 0.55 eV, which makes the least direct gap 2.20 eV, as in HSE06. That is also its band gap.", "The transition across r²SCAN+rVV10's least direct gap, at the zone-boundary point k = (0.5, 0.5, 0), is allowed: its Kane energy 2|p|²/m is 1.38 eV, as a mean over polarisations. Another strong transition lies only 0.08 eV higher, and isn't counted.", "Some polarisation reaches 1 per μm at 2.20 eV, and at 3.43 eV all of them do, a spread of 1.23 eV. The first polarisation lies along c and the last along b, 90° apart.", "Up to 9 eV, the mean ε₂, smoothed, has 5 peaks, of which the lowest in energy and the most prominent are 2.7 at 2.4 eV, 2.7 at 4.5 eV, 3.0 at 6.2 eV and 3.4 at 6.9 eV.", "The mean index doesn't rise from 656 nm to 486, where it is 2.14 and 1.73, so it has no Abbe number.", "Sunlight (AM1.5G) offers 10.6 mA/cm² above the band gap of 2.20 eV, of which a film 500 nm thick on a mirror, with no reflection at its front, absorbs 10.5. With only the radiative loss of a perfect absorber with that gap, a film's efficiency would be 18.5%.", "Spin–orbit coupling, which is left out, narrows the band gap by an estimated 0.14 eV, and may move the onsets by as much. The absorption at 589 nm could then be much stronger.", "The remaining notes are on the crystal's structure and ground state.", "Its volume ends 5% smaller than in the measured structure from which it began.", "The magnetic order is undecided, since the lowest states are too close to rank with confidence.", "The gap depends on the order: in r²SCAN+rVV10 and on the same k-points, another state, with a net moment of 2.0 μB per formula unit, has a gap that is 0.06 eV narrower."]}, "run_times": {"this_property": ["HSE06 single point with band energies (38 atoms, 12 k-points, bands at 1 k-point, spin-polarised): 68 s on 16 vCPUs (AMD EPYC).", "r²SCAN+rVV10 single point with independent-particle optics, 2 runs (38 atoms, 75 k-points, spin-polarised): 2.5 min (1 k-point for the optics, 63 empty bands) and 58 min (120 empty bands) on 16 vCPUs (AMD EPYC).", "Together these used 16 vCPU-hours."]}}